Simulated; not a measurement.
{"formula": "Ba2ThPoO6", "space_group": "R-3", "property": "orbital make-up of the electronic states", "method": {"name": "r²SCAN, with Löwdin's projections of the states", "program": "our DFT code", "known_error": "In our tests on 61 crystals, our DFT code and VASP agreed within 0.05 eV on a centre and 1 point on a share nine times in ten, but another choice of orbitals often changes a share by 10 to 60% of itself, and typically moves a centre by 0.1 eV, or by 0.3 for an early metal's d and 0.7 for a metal's p."}, "notes": ["Our DFT code projects the states on free atoms' orbitals, made orthogonal by Löwdin's method, and our own script averages over energy, so counts and shares are approximate.", "A shell's centre is the mean energy of the middle 80% of its filled states, over all its element's atoms, and its marks are the means around their 10% and 90% points. Its count includes its share of the bonds, so a formally empty shell has one too.", "What a shell has below the lowest energy that is counted, as in the 2s bands of N, O and F, is left out, so its count can be short.", "Energies are from the valence-band top, and states are counted down to −12 eV, or −17 for Ba 5p. A shell may have gaps between its marks, so its centre is a mean and needn't be a level. Weight in a distant band can pull a mark far out, and the centre too.", "The shares of the highest filled and the lowest empty state are means over any states that are degenerate with them. Those within 0.3 eV can differ, since a flatter band nearby can outweigh that state.", "In reality the 5f states of Th are much changed by spin–orbit coupling and by correlation, which are left out, so their figures are only a rough guide.", "The rest of the states lies in shells that aren't named, such as most elements' outer s, or in no orbital, as between the atoms. Most metals' empty p shells aren't projected on, so their neighbours' counts and shares take in part of that weight.", "The empty d shell of Ba is projected on for the shares, and not for the counts.", "The d shells of Ba and Th are wide enough to take in part of the neighbours' states, so their weight in the filled states can be too high.", "The f shell of Th is empty in the free atom, so its count is mixed in from other states, and its weight in the filled states depends much on the projection.", "r²SCAN puts the empty f levels of Th too low, so their share of the lowest empty states can be too high.", "These states are calculated without spin–orbit coupling, which would split Ba 5p, Po 6p, Th 5f and Th 6d.", "The remaining notes are on the crystal's structure and ground state.", "Rough estimates, from structures that learned potentials relaxed, put some other structures of this formula higher, and DFT didn't calculate them.", "Nearly all the compounds of Po from which the hull is built are copies of like elements' compounds, so a missing competing phase is likelier than usual.", "Without spin–orbit coupling, the gap in r²SCAN of a compound of Pb, Bi or Po can be far wider than the real one, as it is in PbTe and Bi₂Te₃.", "With spin–orbit coupling a gap in r²SCAN is usually too narrow, so it needn't be nearer the real one than the gap without."], "values": {"filled_shells": {"Ba 5p": {"electrons_per_atom": 5.9, "centre_eV": -12.15, "lower_mark_eV": -12.3, "upper_mark_eV": -11.6}, "Th 6d": {"electrons_per_atom": 1.5, "centre_eV": -3.43, "lower_mark_eV": -5.2, "upper_mark_eV": -2.4}, "Th 5f": {"electrons_per_atom": 0.7, "centre_eV": -2.41, "lower_mark_eV": -4.0, "upper_mark_eV": -0.9}, "Po 6p": {"electrons_per_atom": 1.7, "centre_eV": -4.98, "lower_mark_eV": -5.4, "upper_mark_eV": -3.9}, "O 2p": {"electrons_per_atom": 5.0, "centre_eV": -2.7, "lower_mark_eV": -4.6, "upper_mark_eV": -1.6}}, "shares_within_0.3_eV_of_the_valence_band_top_percent": {"O 2p": 69, "Th 5f": 7, "Ba 5d": 2, "Th 6d": 1, "the rest": 21}, "shares_within_0.3_eV_of_the_conduction_band_bottom_percent": {"Po 6p": 33, "Ba 5d": 21, "O 2p": 15, "Th 6d": 10, "Th 5f": 4, "the rest": 17}, "shares_of_the_highest_filled_state_percent": {"O 2p": 69, "Th 5f": 8, "Ba 5d": 2, "the rest": 21}, "shares_of_the_lowest_empty_state_percent": {"Po 6p": 37, "Th 6d": 20, "Ba 5d": 18, "O 2p": 13, "the rest": 13}}, "structure": {"cell": {"a": 6.332, "c": 15.267}, "sites": [["Ba", "6c", 0, 0, 0.2522], ["Th", "3a", 0, 0, 0], ["Po", "3b", 0, 0, 0.5], ["O", "18f", 0.0055, 0.4267, 0.2501]], "relaxed_in": "r²SCAN", "starting_structure": "a guess, made by putting other elements into another crystal's structure, with its cell estimated from like compounds, by learned potentials and a fit to DFT's volumes"}, "ground_state": {"method": "r²SCAN", "program": "our DFT code", "energy_above_hull_meV_per_atom": 14, "magnetic_order": "none"}, "notes_on_the_results": {"notes": ["The highest energy at which Ba 5p holds most of the states is −11.83 eV, with no empty range between that and the next filled states."]}, "run_times": {"this_property": ["Our DFT code, r²SCAN single point with density of states, 2 runs (10 atoms, 5×5×5 k-mesh, 11×11×11 k-mesh for the density of states): 28 to 30 s each on 16 vCPUs (Intel Xeon).", "Of these, the runs added for the analysis of the shells (methods run: r²SCAN) used 8.0 vCPU-minutes.", "Of these, the runs added for the analysis of the band edges (methods run: r²SCAN) used 7.5 vCPU-minutes.", "A calculation may also rest on runs that weren't added for it."]}}